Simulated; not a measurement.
{"formula": "CaCl2·6H2O", "space_group": "P321", "property": "piezoelectric response", "method": {"name": "r²SCAN+rVV10, from the Berry phases and stresses of strained cells, the Born charges and the vibrations at Γ, at 0 K, with the response to a field in r²SCAN", "program": "dft", "known_error": "In our tests of r²SCAN on three crystals like wurtzite, d₃₃ was 2 to 20% from the measured one, and a soft crystal's coefficients, or those whose electrons' and atoms' parts largely cancel, can be much further off."}, "notes": ["The H nuclei's zero-point motion is left out, and can change the response greatly where a hydrogen bond is short or a group of atoms turns easily.", "The coefficients are the independent ones of one domain, in Voigt's notation, with x along a and y in the plane of a and b. e is for a held strain, and d for a free crystal. Both change sign in the inverted crystal.", "The remaining notes are on the crystal's structure and ground state.", "The gap in r²SCAN+rVV10 is typically 20 to 30% too narrow, by our tests."], "caution": "Some of these results are doubtful; see the notes after them.", "values": {"largest_longitudinal_e_C_per_m2": 0.02, "largest_longitudinal_d_pC_per_N": 1.2, "largest_shear_d_pC_per_N": 2.9, "size_of_hydrostatic_d_pC_per_N": 0.0, "largest_longitudinal_g_mV_m_per_N": 23.7, "largest_thickness_coupling_k2_percent": 0.0, "largest_shear_thickness_coupling_k2_percent": 0.2, "largest_clamped_film_e31f_C_per_m2": 0.06, "largest_harvesting_figure_GPa": 0.06, "e_C_per_m2": {"e11": -0.02, "e14": -0.03}, "d_pC_per_N": {"d11": -1.2, "d14": -2.4}, "elastic_constants_GPa": {"C11": 50.7, "C12": 30.4, "C13": 14.9, "C33": 38.3, "C44": 14.5, "C14": -1.0}}, "structure": {"cell": {"a": 7.796, "c": 3.835}, "sites": [["Ca", "1a", 0, 0, 0], ["O", "3e", 0.3126, 0, 0], ["O", "3f", 0.7867, 0, 0.5], ["H", "6g", 0.0997, 0.4374, 0.8975], ["H", "6g", 0.1137, 0.7674, 0.4731], ["Cl", "2d", "1/3", "2/3", 0.5659]], "relaxed_in": "r²SCAN+rVV10", "starting_structure": "a measured one from the Crystallography Open Database"}, "ground_state": {"method": "r²SCAN+rVV10", "program": "dft", "energy_above_hull_meV_per_atom": 0, "magnetic_order": "none"}, "notes_on_the_results": {"notes": ["The longitudinal e is largest in size along a, at −0.02 C/m². Of that, −0.02 comes from the electrons with the atoms held, and 0.00 from the atoms' shifts.", "A plate's most nearly longitudinal thickness vibration has a coupling k² of under 0.1%, however the plate is cut. A shear thickness vibration's k² is up to 0.2%, with the normal along (x, y, z) = (0.00, 0.93, 0.37). Its motion is along (x, y, z) = (1.00, 0.00, 0.00), with an e of 0.03 C/m² in size and a stiffness at zero field of 10.0 GPa. The static permittivity along that normal is 6.0.", "In a film that its substrate holds in the plane, the transverse coefficient e₃₁,f, which is the charge on its faces for a stretch in the plane, is up to 0.06 C/m² in size, with the film's normal along a. With that normal, e₃₁,f is +0.06 C/m² for a stretch along (x, y, z) = (0.00, 0.83, −0.55), against −0.02 for one across that. Of the +0.06, +0.03 comes from the electrons with the atoms held, and +0.03 from the atoms' shifts. The harvesting figure e₃₁,f²/ε is up to 0.06 GPa, with the normal along a, where the film's relative permittivity is 5.5.", "In size, the largest longitudinal d is 1.2 pC/N, along a. The largest voltage coefficient g of a plate with electrodes on its faces, which is d over the free crystal's permittivity, both along its normal, is 23.7 mV m/N, along a. The largest shear coefficient of any cut is 2.9 pC/N in size, with the field along (x, y, z) = (0.00, −0.93, 0.37), and the shear in the plane normal to the field. The crystal isn't polar, so an equal pressure on all sides gives no polarisation.", "No total e here reaches 0.1 C/m², and two programs' values can differ by 0.02 C/m², so e and the figures that follow from it are rough."]}, "run_times": {"this_property": ["r²SCAN+rVV10 finite-difference Γ-point phonons with their ground state (21 atoms, 45 k-points): 48 s on 16 vCPUs (AMD EPYC).", "r²SCAN DFPT permittivity and Born charges with their ground state (21 atoms, 45 k-points, further k-points of its own for the field's response): 8 s on 16 vCPUs (AMD EPYC).", "r²SCAN+rVV10 single point with Berry-phase polarisation (21 atoms, 112 k-points): 10 s on 4 vCPUs (AMD EPYC).", "r²SCAN+rVV10 single point with Berry-phase polarisation, 4 runs (21 atoms, 112 k-points): 6 to 8 s each on 16 vCPUs (AMD EPYC), summing to 28 s.", "Together these used 23 vCPU-minutes."]}}